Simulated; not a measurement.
{"formula": "Sr6SnO8", "space_group": "Fm-3m", "property": "point defect", "of": {"defect": "Dy on Sr's site"}, "method": {"name": "r²SCAN supercell at one k-point, searched from several starting structures in PBEsol, corrected for its size, and set against HSE06's band edges, with the 4f electrons of Dy held in the core, as many as Dy³⁺ has", "program": "VASP 6.6.1, with our DFT code for the band edges and the permittivity, and pydefect 0.10.1 for the correction", "known_error": "This sort of defect wasn't checked systematically, but donors' levels deeper than 0.1 eV were 0.4 eV from measured ones on average, and anion vacancies' 0.6 eV; any level at which the 4f shell of Dy gains or loses an electron is missing, and so is any charge that needs one; formation energies were 0.5 eV off for Schottky and Frenkel pairs, nearly all in halides, and a like calculation of neutral oxygen vacancies was 0.8 eV off."}, "notes": ["Charges from +1 to −1 were calculated, in a supercell of 60 atoms whose images lie 10.1 Å apart. There, at one mean-value k-point, away from Γ, VASP relaxed eleven defect structures with PBEsol, and then, with r²SCAN, the best at each charge that the defect held. A relaxation stops, often at its first step in the second functional, once it is predicted to gain under 4 meV more in the first or 8 meV in the second, and that gain is counted. One that runs out of steps may have up to 50 meV left. The size correction (after Kumagai and Oba) uses a static permittivity of 12.1.", "The remaining notes are on the crystal's structure and ground state.", "The gap in r²SCAN is typically 20 to 30% too narrow, by our tests."], "caution": "Some of these results are doubtful; see the notes after them.", "structure": {"cell": {"a": 10.135}, "sites": [["Sr", "24d", 0, 0.25, 0.25], ["Sn", "4a", 0, 0, 0], ["O", "8c", 0.25, 0.25, 0.25], ["O", "24e", 0.2105, 0, 0]], "relaxed_in": "r²SCAN", "starting_structure": "a calculated one, made by putting other elements into a structure from the Materials Project or the Crystallography Open Database and relaxing it with the learned potential PET-OMat"}, "values": {"host_band_gap_eV": 3.97, "stable_charges": [1, 0], "further_charges_may_be_stable": true, "transition_levels": [{"charges": "+1/0", "above_valence_band_eV": null, "below_conduction_band_eV": null}], "formation_energy_with_fermi_level_at_valence_band_top_eV": {"+1": -2.43, "0": null, "-1": 5.56}, "formation_energy_with_fermi_level_in_mid_gap_eV": -0.44, "growth_for_these_energies": {"favours_the_defect": "most", "chemical_potentials_from_elements_at_0_K_eV": {"Dy": -4.87, "Sr": -2.65}, "in_equilibrium_with": ["the phases into which the crystal would decompose, in its place", "elemental Sn", "solid SrO from the Materials Project", "solid Sr₂SnO₄ from the Materials Project", "solid SrDy₂O₄ from the Materials Project"]}, "unpaired_electrons_outside_4f_shells": {"+1": 0, "0": 1}}, "ground_state": {"method": "r²SCAN", "program": "our DFT code", "energy_above_hull_meV_per_atom": 31, "magnetic_order": "none"}, "notes_on_the_results": {"notes": ["Aligned by the mean electrostatic potential, HSE06's valence-band top lies 0.79 eV below r²SCAN's, and its conduction-band bottom 0.28 eV above r²SCAN's, whose gap is 2.90 eV with the supercell's settings. These values leave out spin–orbit coupling, which hardly changes the ground state's gap. Unless it is said below, a deep level stays put while those edges move, so its depth changes by that edge's shift.", "It isn't known whether the defect can turn negative.", "At a charge of +1, it has 6 O at 2.32 to 2.37 Å, where Sr had 6 O at 2.53 to 2.57 Å. At a charge of 0 the defect has the localised electron. 37% of its orbital is on one Sn, with 43% in all on six O nearby. The Sn's 6 bonds to O, of 2.11 to 2.19 Å, lengthen by between 0.07 and 0.23 Å.", "At a charge of −1 it or the atoms near it can rearrange, but the best such structure that was found misses being stable by 0.17 eV where it comes nearest: it has 6 O at 2.23 to 2.49 Å, where Sr had 6 O at 2.53 to 2.57 Å, and 2 O atoms have moved 0.7 Å off their sites.", "These energies put the crystal 31 meV per atom above its competing phases of other formulas, so it is taken as level with them, which narrows the chemical potentials' range or fixes them.", "The 4f electrons of Dy are held in the core, so any band edge, level or trapping that they would bring is left out. At a charge of −1 the extra electrons spread widely from each of the search's usual starting structures that settled in PBEsol, whose conduction band lies too low. So four distorted starting structures were relaxed again at a k-point where that band lies 0.94 eV higher. The lowest structure that kept those electrons localised was relaxed in r²SCAN at the usual k-point, and kept them there too.", "These further numbers aren't settled. The distortion that traps the electron costs 1.10 eV, so that its light would peak at 2.76 eV.", "At a charge of 0 the electron is loosely trapped. In our tests such ones came out up to 1.1 eV deeper than in HSE06, so that charge's energy and levels aren't settled.", "These numbers aren't settled, and are only for information. With the Fermi level at the valence-band top, the formation energy came out at 1.43 eV at a charge of 0. A localised carrier's energy is from an orbital of the distorted cell without it, and moves with its band edge from r²SCAN to HSE06. Counted from the valence-band top, the runs put the level (+1/0) at 3.86 eV.", "O₂ is taken as no richer than at 1000 K and 1 bar, and all else is at 0 K. With the Fermi level less than 2.43 eV above the valence-band top its energy is below zero, so it would form until it had pushed the Fermi level back.", "Only the nearest neighbours are listed, so longer bonds may be left out. HSE06 often makes so wide a gap too narrow, by a few tenths of an eV or, in the widest, by over 2 eV, so levels may lie further from one edge or both than is given, and one just inside the true gap may be missed. The edges' error also passes into the formation energies of charged states, and of those with a shallow or localised carrier."]}, "run_times": {"this_property": ["Our DFT code, r²SCAN single point (15 atoms, 4×4×4 k-mesh): 11 s on 4 vCPUs (Intel Xeon 6975P-C).", "Our DFT code, HSE06 single point (15 atoms, 4×4×4 k-mesh): 19 s on 16 vCPUs (Intel Xeon 6975P-C).", "Our DFT code, r²SCAN single point with band energies (15 atoms, 4×4×4 k-mesh, bands at 4 k-points): 7 s on 4 vCPUs (Intel Xeon Platinum 8488C).", "Our DFT code, r²SCAN DFPT Γ-point phonons, permittivity and Born charges with their ground state (15 atoms, 4×4×4 k-mesh, further k-points of its own for the field's response): 35 s on 16 vCPUs (AMD EPYC).", "pydefect, finite-size charge corrections, 14 runs: 2 to 5 s each on 4 vCPUs, summing to 41 s.", "Its runs, timed or not, include those on the perfect crystal, and any on an element, but not those behind its hull of competing phases."]}}